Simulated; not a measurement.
{"material": "amorphous Ti₅₂La₃₆Al₁₂ oxide", "nominal_atomic_percent": {"Al": 4.35, "La": 13.04, "O": 63.77, "Ti": 18.84}, "how_its_cells_were_made": "The learned potential PET-MAD-S 1.6 cooled 6 melts of about 101 atoms (starting temperature 3400 to 3900 K) at 75 to 86 K/ps, with its pressure corrected to DFT's, to 45% of their starting temperature, and then to 300 K in a few ps. VASP, in r²SCAN+rVV10 without spin, then relaxed each glass's atoms and volume at 0 K. Springs kept the hot anions from pairing. So fast a quench leaves more disorder than a real glass has, and the composition may really crystallise or unmix.", "cell": "Number 3 of 6. One cell's values scatter about the glass's.", "atoms_in_the_cell": {"Al": 4, "La": 12, "O": 62, "Ti": 19}, "structure": {"method": "A learned potential's quench, last relaxed in r²SCAN+rVV10 by our DFT code.", "cubic_cell_side_angstrom": 10.786, "positions_angstrom": {"Al": [[4.65, 8.51, 5.84], [4.63, 2.1, 8.74], [1.64, 8.85, 0.42], [0.52, 5.2, 2.89]], "La": [[3.55, 6.08, 0.6], [8.96, 2.81, 1.01], [9.43, 4.2, 7.94], [6.97, 8.79, 3.49], [9.14, 7.05, 0.99], [0.9, 1.07, 9.45], [1.7, 1.59, 2.47], [3.06, 1.52, 6.17], [7.89, 7.84, 7.52], [2.98, 5.55, 7.37], [6.13, 3.94, 6.03], [3.87, 9.57, 8.68]], "O": [[7.89, 10.52, 7.06], [4.88, 2.95, 10.21], [0.4, 10.36, 3.0], [3.98, 7.62, 7.14], [3.23, 3.86, 1.73], [5.45, 1.71, 5.27], [6.74, 7.07, 1.78], [2.38, 4.83, 9.59], [5.74, 10.28, 2.2], [7.67, 2.73, 7.52], [7.09, 0.16, 4.48], [4.36, 3.33, 7.48], [7.77, 2.9, 4.04], [10.77, 3.47, 9.88], [5.16, 6.39, 9.81], [1.1, 5.28, 5.82], [9.08, 8.7, 2.6], [4.41, 10.21, 6.33], [1.05, 2.76, 6.84], [1.09, 10.38, 6.75], [8.3, 4.84, 2.23], [4.42, 8.59, 0.22], [2.31, 0.24, 4.39], [2.4, 3.11, 4.41], [7.2, 5.6, 4.41], [7.47, 9.25, 0.37], [2.12, 5.72, 3.31], [9.39, 6.27, 6.58], [4.34, 8.34, 4.15], [8.38, 0.48, 1.97], [7.64, 6.85, 9.93], [9.8, 8.95, 8.39], [8.08, 4.15, 10.07], [10.71, 1.14, 0.85], [6.12, 8.82, 8.84], [3.15, 1.11, 8.62], [1.64, 7.21, 10.36], [9.94, 8.7, 5.72], [0.23, 5.41, 1.2], [1.59, 9.44, 9.38], [9.56, 3.85, 5.56], [3.97, 1.39, 1.92], [5.3, 3.59, 3.35], [4.52, 6.07, 2.88], [1.51, 8.14, 4.62], [5.21, 0.27, 10.55], [10.33, 6.2, 9.29], [10.12, 6.12, 3.87], [9.75, 1.08, 8.13], [1.1, 7.36, 7.29], [7.82, 1.21, 10.17], [5.84, 4.7, 0.93], [2.43, 8.1, 1.92], [4.13, 5.08, 5.34], [10.15, 0.43, 5.2], [2.38, 10.48, 0.77], [5.84, 0.96, 7.95], [6.41, 8.76, 5.84], [0.02, 3.56, 3.28], [6.52, 2.05, 1.68], [10.63, 8.97, 0.53], [6.96, 5.37, 7.85]], "Ti": [[4.83, 2.97, 1.23], [6.14, 8.05, 10.42], [3.64, 4.45, 3.7], [0.73, 5.12, 10.22], [6.53, 1.75, 3.59], [4.23, 10.46, 1.13], [9.96, 10.5, 6.79], [7.8, 1.17, 8.33], [0.64, 3.61, 5.33], [0.91, 10.0, 4.83], [9.92, 10.16, 1.79], [2.85, 7.5, 3.51], [6.21, 0.07, 6.13], [8.76, 4.71, 4.07], [6.33, 5.46, 2.52], [10.73, 7.04, 5.69], [6.7, 5.25, 9.64], [6.98, 0.19, 0.73], [0.47, 7.97, 8.83]]}}, "density": {"method": "The volume that VASP's r²SCAN+rVV10 gave after the learned potential's quench.", "known_error": "It was 4% from the measured density (root mean square) in 45 oxide glasses and dense films.", "g_per_cm3": 4.86}, "thermal_conductivity": {"method": "Calculated by the harmonic theory of Allen and Feldman, in r²SCAN+rVV10 without spin, by our plane-wave PAW DFT code. That relaxed the cell's atoms again at its volume, to 0.003 eV/Å, and found its force constants by perturbation theory, at 500 eV and Γ. They were interpolated to 4×4×4 wavevectors, with the long-ranged forces of the Born charges. A mode's diffusivity sums its couplings to the others by the heat flux, and we gave that sum's delta function a Gaussian's standard deviation of 1.2 meV, which is four spacings of the lower half of the modes. The modes have Bose–Einstein statistics, and the structure is frozen at every temperature. Anharmonicity, the long free paths of sound waves, any electrons' heat and a film's interfaces are left out.", "known_error": "It usually reads low, and it failed its check on films. For about 55 bulk oxide glasses at room temperature, it gave a median 0.8 of the measured value, and 0.65 to 1.1 for eight in ten. About a quarter of those were measured as diffusivities, which we multiplied by our own heat capacities. For 19 oxide and nitride films the median was 0.8 too, but that range was 0.5 to 1.6, and it predicted the changes between one laboratory's films no better than assuming none. In–Zn and In–Ga–Zn oxides read 0.45 to 0.75, and no oxide of Hf or Zr could be checked. Other temperatures are nearly unchecked, and the cold values can be much lower still, as Si₃N₄'s was at 100 K.", "cautions": ["Some of these results are doubtful; see the notes after them."], "at_300_k_w_per_m_k": 0.895, "along_x_y_and_z_at_300_k_w_per_m_k": [0.909, 0.869, 0.906], "by_temperature_w_per_m_k": {"100 K": 0.421, "150 K": 0.596, "200 K": 0.729, "250 K": 0.825, "300 K": 0.895, "400 K": 0.983, "500 K": 1.03, "600 K": 1.06}, "notes_on_the_results": {"cautions": ["In this cell, some interpolated modes away from Γ are imaginary, and are left out."]}}, "dielectric_response": {"method": "Perturbation theory in r²SCAN+rVV10 by our DFT code, on a shifted 2×2×2 mesh, with the ions' part from the harmonic modes at Γ. One soft mode can dominate that part in a cell.", "known_error": "These weren't themselves checked against measurements. In 356 oxide cells both constants were a median 2% above those of a method in VASP, whose static constant erred by about 25% against measured oxides. That one was 1.6 to 1.8 times too high for five of nine films with much La or Zr, and only 0.4 to 0.6 of the four highest measured constants, those of Nb₂O₅, SrTa₂O₆, LaLuO₃ and a bismuth borate.", "electronic_dielectric_constant": 4.54, "static_dielectric_constant": 24.7, "mean_born_charges_e": {"Al": 3.07, "La": 4.34, "O": -2.45, "Ti": 4.62}}, "run_times": ["r²SCAN+rVV10 relaxation, perturbation theory with a field and Allen–Feldman sums in our DFT code (97 atoms): 571 s on 16 vCPUs (AMD EPYC)."]}